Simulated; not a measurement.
{"formula": "GaAlTe3", "space_group": "Cc", "property": "surface energy and band edges", "of": {"face": "(0 2 1)", "terminations": ["half a plane of Te, with Te at 0.88 Å and Ga at 1.06 Å beneath it as cut", "half a plane of Te, with Te at 0.63 Å and Ga at 1.28 Å beneath it as cut"]}, "method": {"name": "r²SCAN+rVV10 on a slab", "program": "dft"}, "notes": ["The cut leaves half of one plane on each side, and a face that ends in a whole plane can have very different values.", "The cut breaks 3.7 Ga–Te (2.66 Å) and 1.5 Al–Te (2.66 Å) bonds per nm², for the two new faces together.", "The slab's two sides differ, so its energy and stress are their means, and any pair of numbers is in the order of the terminations.", "The slab is bare and stoichiometric. A learned potential (PET-OMat) chose its cut.", "The values leave out spin–orbit coupling.", "The remaining notes are on the crystal's structure and ground state.", "Without spin–orbit coupling, a narrow gap in r²SCAN+rVV10 of a compound of Sb, Te, Hg or Tl can be too wide as well as too narrow.", "With spin–orbit coupling a gap in r²SCAN+rVV10 is usually too narrow, so it needn't be nearer the real one than the gap without."], "caution": "Some of these results are doubtful; see the notes after them.", "structure": {"cell": {"a": 7.243, "b": 12.686, "c": 7.218, "beta": 108.55}, "sites": [["Ga", "4a", 0, 0.2505, 0], ["Al", "4a", 0.0284, 0.0866, 0.5042], ["Te", "4a", 0.3623, 0.4225, 0.6183], ["Te", "4a", 0.3894, 0.2375, 0.1119], ["Te", "4a", 0.3994, 0.083, 0.6456]], "relaxed_in": "r²SCAN+rVV10", "starting_structure": "a calculated one, made by putting other elements into a structure from the Materials Project or the Crystallography Open Database and relaxing it with the learned potential PET-OMat", "slab": {"atoms": 100, "thickness_A": 23.3, "surface_cell": {"a": 9.42, "b": 14.49, "gamma": 81.9}}}, "values": {"mean_surface_energy_J_per_m2": null, "ionisation_energy_eV": null, "electron_affinity_eV": null}, "ground_state": {"method": "r²SCAN+rVV10", "program": "dft", "energy_above_hull_meV_per_atom": 2, "magnetic_order": "none"}, "notes_on_the_results": {"notes": ["As cut, the slab has an electric field inside, from a polar cut or from charge that passes between its sides, and it wasn't relaxed. Another termination of this face needn't have one. Such a field tilts a slab's levels, and makes its energy depend on its thickness. So its figures are unreliable, and none is given as a value."], "on_the_method": {"known_error": "None applies, since it gives no value."}}, "run_times": {"this_property": ["The learned potential PET-OMat, first guess at the structure, which DFT may not use (10 atoms): 8 s on 4 vCPUs (Intel Xeon).", "The learned potential PET-OMat, screening and relaxations of candidate slabs, 4 runs (at most 128 atoms): from 76 s (1 face) to 3.8 min (14 faces) on 16 vCPUs, summing to 8.3 min.", "r²SCAN+rVV10 relaxation in a fixed cell (20 atoms, 9 k-points, cell with vacuum, 6 steps): 49 s on 4 vCPUs (AMD EPYC 9R45).", "r²SCAN+rVV10 single point, 2 runs: 10 s (10 atoms, 36 k-points) and 21 s (20 atoms, 9 k-points, cell with vacuum) on 4 vCPUs (AMD EPYC 9R45).", "r²SCAN+rVV10 single point (10 atoms, 704 k-points): 36 s on 16 vCPUs (AMD EPYC).", "r²SCAN+rVV10 relaxation in a fixed cell, 7 runs (cell with vacuum): from 40 s (30 atoms, 9 k-points, 6 steps) to 3.5 min (30 atoms, 25 k-points, 9 steps) on 16 vCPUs (Intel Xeon), summing to 15 min.", "r²SCAN+rVV10 single point, 25 runs: from 12 s (20 atoms, 24 k-points) to 12 min (100 atoms, 24 k-points, cell with vacuum) on 16 vCPUs (Intel Xeon), summing to 59 min.", "r²SCAN+rVV10 single point, 5 runs: from 20 s (10 atoms, 36 k-points) to 56 s (10 atoms, 96 k-points) on 4 vCPUs (Intel Xeon), summing to 2.5 min.", "r²SCAN+rVV10 single point with band energies (30 atoms, 16 k-points, bands at 20 k-points, cell with vacuum): 57 s on 16 vCPUs (Intel Xeon).", "r²SCAN+rVV10 single point with band energies, 2 runs (10 atoms, bands at 1 k-point): 7 s (3×3×3 k-mesh) and 28 s (60 k-points) on 4 vCPUs (Intel Xeon).", "HSE06 single point with band energies (10 atoms, 60 k-points, bands at 4 k-points): 54 s on 16 vCPUs (Intel Xeon).", "HSE06 single point, 3 runs (9 k-points, cell with vacuum): from 1.7 min (20 atoms) to 4.2 min (30 atoms) on 16 vCPUs (Intel Xeon), summing to 8.1 min.", "Together these used 25 vCPU-hours.", "These runs were for 7 cuts of its faces together."]}}